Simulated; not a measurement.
{"formula": "CaVO2", "space_group": "R-3m", "property": "surface energy and band edges", "of": {"face": "(1 0 -1 4)", "termination": "CaVO2, with CaVO2 at 2.27 Å beneath it as cut"}, "method": {"name": "r²SCAN+U (U = 1 eV on V) on a slab, with HSE06 for the band edges that are marked so", "program": "dft", "known_error": "Magnets with a gap are untested, and on ten faces of other crystals ionisation energies were on average 0.8 eV too low in r²SCAN and 0.4 eV off in HSE06, and up to 1.7 and 1.1 too low. No slab in those tests had a U."}, "notes": ["The slab was started in the crystal's magnetic order, and no other was tried at the face.", "The band edges are the crystal's own, and leave out the face's states in the gap.", "The moments are sizes, for each element's outermost atoms, however deep those lie. Each is within a sphere whose radius is about 0.4 of its atom's shortest bond, so a change in that bond at the face changes the value by that alone.", "The cut breaks 9.8 Ca–O (2.34 Å) and 9.8 V–O (2.20 Å) bonds per nm², for the two new faces together.", "With a U, the d or f electrons at a face may have several states, and no other was sought.", "The slab is bare and stoichiometric. A learned potential (PET-OMat) chose its cut and starting positions, from which r²SCAN+U relaxed it, with its middle held. A reconstruction may have been missed.", "The remaining notes are on the crystal's structure and ground state.", "In our tests on oxides, the gap in r²SCAN with a U missed measured ones by 0.5 eV on average, and was about as often too wide as too narrow.", "r²SCAN+U can choose the wrong magnetic order, or give one to a crystal that really has none."], "caution": "Some of these results are doubtful; see the notes after them.", "values": {"surface_energy_J_per_m2": 1.02, "ionisation_energy_eV": 1.97, "electron_affinity_eV": -0.58, "ionisation_energy_hse06_eV": 2.35, "electron_affinity_hse06_eV": -1.0, "gap_at_face_eV": 1.03, "empty_surface_states_below_conduction_bottom_eV": 1.52, "tensile_surface_stress_averaged_over_directions_N_per_m": 2.3, "outer_atoms_move_out_from_slab_middle_A": {"O": -0.02, "V": -0.12, "Ca": 0.06}, "moment_within_spheres_of_topmost_atoms_μB": {"V": 2.17}, "their_moment_within_spheres_in_the_crystal_μB": {"V": 2.2}}, "structure": {"cell": {"a": 3.229, "c": 15.419}, "sites": [["Ca", "3a", 0, 0, 0], ["V", "3b", 0, 0, 0.5], ["O", "6c", 0, 0, 0.2422]], "relaxed_in": "r²SCAN+U (U = 1 eV on V)", "starting_structure": "a calculated one from the Open Quantum Materials Database", "slab": {"atoms": 80, "thickness_A": 22.7, "surface_cell": {"a": 6.37, "b": 6.44, "gamma": 90.0}}}, "ground_state": {"method": "r²SCAN+U", "program": "dft", "energy_above_hull_meV_per_atom": 26, "magnetic_order": "antiferromagnetic"}, "notes_on_the_results": {"notes": ["The lowest of the face's empty states lies only 0.94 eV under the vacuum level, and so may reach well outside the face.", "The remaining notes are on the crystal's structure and ground state.", "The lowest calculated mixture of competing phases rests on the fitted energy of V, with which that metal's compounds are usually off by 0.1 eV for each of its atoms, and seldom by over 0.3. Alloys and other metal-rich compounds of V are left out in r²SCAN+U, and one of them might lower the mixture.", "In rougher runs, whose k-points may differ, another magnetic order has nearly the lowest one's energy, and a gap in r²SCAN+U that is about 0.4 eV narrower.", "A non-collinear magnetic order, of which none was calculated, is likely to be lower.", "In its magnetic order, a distortion strains the crystal by up to 0.4% and shifts atoms by up to 0.03 Å, which is averaged out in the structure that is given."]}, "run_times": {"this_property": ["The learned potential PET-OMat, first guess at the structure, which DFT may not use (16 atoms): 7 s on 4 vCPUs (Intel Xeon).", "The learned potential PET-OMat, screening and relaxations of candidate slabs, 4 runs: from 33 s (at most 96 atoms, 1 face) to 82 s (at most 200 atoms, 2 faces) on 16 vCPUs, summing to 4.2 min.", "r²SCAN+U relaxation in a fixed cell, 8 runs (spin-polarised, cell with vacuum): from 24 s (48 atoms, 9 k-points, 6 steps) to 7.5 min (80 atoms, 15 k-points, 5 steps) on 16 vCPUs (AMD EPYC), summing to 19 min.", "r²SCAN+U single point, 13 runs (spin-polarised): from 26 s (48 atoms, 9 k-points, cell with vacuum) to 5.9 min (80 atoms, 24 k-points, cell with vacuum) on 16 vCPUs (AMD EPYC), summing to 22 min.", "r²SCAN+U single point, 2 runs (16 atoms, spin-polarised): 21 s (72 k-points) and 25 s (200 k-points) on 4 vCPUs (AMD EPYC).", "r²SCAN+U single point with band energies, 4 runs (spin-polarised, cell with vacuum): from 2.5 min (80 atoms, 25 k-points, bands at 20 k-points) to 11 min (80 atoms, 24 k-points, bands at 29 k-points) on 16 vCPUs (AMD EPYC), summing to 27 min.", "r²SCAN+U single point with band energies (16 atoms, 40 k-points, bands at 1 k-point, spin-polarised): 19 s on 4 vCPUs (AMD EPYC).", "HSE06 single point with band energies (16 atoms, 40 k-points, bands at 4 k-points, spin-polarised): 47 s on 16 vCPUs (Intel Xeon).", "HSE06 single point, 3 runs (48 atoms, spin-polarised, cell with vacuum): from 45 min (6 k-points) to 74 min (9 k-points) on 16 vCPUs (AMD EPYC), summing to 2.9 h.", "HSE06 single point (80 atoms, 4 k-points, spin-polarised, cell with vacuum): 2.2 h on 32 vCPUs (AMD EPYC).", "Together these used 136 vCPU-hours.", "These runs were for 4 cuts of its faces together."]}}